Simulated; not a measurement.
{"material": "amorphous SiO₂/largely crystalline HfO₂ with an oxide layer of 75% Ga and 25% Sm", "family": "dipole layers between amorphous silica and largely crystalline hafnia", "design": {"dopant": "Ga", "codopant": "Sm", "share": 25}, "added_cations_1e14_per_cm2": {"Ga": 5.44, "Sm": 1.81}, "method": "Learned potentials made this structure. NEP89 quenched the two films, and PET-MAD relaxed them, and then, with every mass set to 25 u, melted the middle of the stack at 5000 K, held it at 3200 K for 4.5 ps, cooled it to 1400 K in 9 ps and then to 100 K, and relaxed it. r²SCAN in our DFT code at 500 eV (PAW, Γ point, dipole correction) then relaxed it for up to 12 steps, towards 0.12 eV/Å. Atoms tagged 0 stayed where the potentials put them, and those tagged 2 moved as one body. The undoped stacks' and crystalline oxides' values were calculated beforehand in our DFT code, with the same PAW files. A threshold shift is the vacuum step of a blank, which is the same stack with a layer of HfO₂, less this stack's. The learned potential is poor for open 4f shells, so it melted Y in place of Sm, and only the DFT relaxation tells the two apart. There Sm is trivalent, with its 4f electrons held in the core, so their levels are left out of the gap.", "check_against_measurements": "This method missed its check: for six elements, differences between mean shifts were 0.32 V off, where 0.25 was allowed and predicting no change gives 0.44. That supports a large change's direction, and not its size. The other quantities are unchecked. No measured shift was compared for Ga. No measured shift was compared for Sm.", "limits": "There is no silicon channel, gate metal or fixed charge, and the layer was put at the interface by hand. The potentials have no explicit long-range electrostatics. PET-MAD's energies favour large dipoles more than r²SCAN's do, so it probably exaggerates differences between layers. The slab's free faces can set its gap. The melt's height is fixed by an assumed volume for each oxide, which the added thickness mostly repeats.", "note": "This is one small glass. Its step scatters from glass to glass by 0.6 to 1.2 V, depending on the layer, so only the mean of many is a prediction. A state's shares are as our DFT code divides it among the atoms, and another division would give other shares.", "caution": "Some of these results are doubtful; see the notes after them.", "zero_of_the_shifts": "The blank only adds HfO₂ to HfO₂, which should shift nothing, yet its vacuum step lies 0.26 ± 0.05 V from that of the stack with no layer, for an unknown cause. So the zero of these shifts is unsure by about that much, and those from the blank were mostly more negative than the measured ones. This layer's mean shift is negative from the blank and positive from the stack with no layer, so the calculation doesn't show which way it moves a threshold.", "threshold_shift_of_all_cells_V": {"mean": -0.118, "standard_error": 0.086, "cells": 127, "mean_from_the_stack_with_no_layer": 0.145}, "r2SCAN": {"vacuum_step_hafnia_less_silica_eV": -0.136, "slab_gap_eV": 3.556, "highest_filled_state_shares": {"O": 0.94, "Si": 0.01, "Hf": 0.05, "Sm": 0.0, "Ga": 0.0}, "lowest_empty_state_shares": {"O": 0.59, "Si": 0.07, "Hf": 0.06, "Sm": 0.05, "Ga": 0.23}, "threshold_shift_V": -1.252, "largest_force_left_eV_per_angstrom": 0.118, "dopants": {"Ga": {"effective_coordination_number": 4.38, "oxygen_bond_angstrom": 1.903, "share_of_its_oxygens_on_Si": 0.45, "share_of_its_oxygens_on_Hf": 0.55}, "Sm": {"effective_coordination_number": 4.51, "oxygen_bond_angstrom": 2.334, "share_of_its_oxygens_on_Si": 0.64, "share_of_its_oxygens_on_Hf": 0.64}}, "Si_O_Si_bridges": 39, "oxygens_on_one_Si": 18, "O_O_bonds": 0}, "structure_from_the_learned_potentials": {"cell_angstrom": [10.5, 10.5, 29.0], "elements": "O O O Si O O Si Si O O O O O O Si O O Si Si O O O Si O O Si Si Si Si O O O Si Si O O O O O O O O O Si O Si O O O O O O Si Si Si O Si O Si O Si O O Si O Si Si O O O O O O O Hf O O O Hf O O O Hf O O O O Hf Hf Hf O Hf Hf Hf O Hf Hf O Hf O Hf Hf O O O Hf Hf O O O O O Hf O O O Hf O O O Hf Hf O Hf O Hf Hf O O O O O O O O O Hf O O O O O O O Sm O Ga Ga O O O O Ga Sm O O Ga Ga Ga O O O O O", "tags": "00101011101100111000011000001111010101111000110011001100011111110000110021212221121112122211212111211121221221111212221222212111111222112222121211111111111111111111", "positions_angstrom": [[1.993, 1.491, 8.976], [4.124, 2.274, 7.579], [0.142, 3.539, 13.794], [9.264, 4.665, 6.055], [8.753, 9.15, 10.328], [5.684, 2.677, 5.548], [4.84, 8.768, 9.224], [1.908, 4.76, 10.329], [8.039, 1.112, 10.327], [8.797, 4.752, 7.61], [7.505, 7.685, 12.153], [0.893, 5.572, 9.339], [2.145, 7.383, 8.039], [10.11, 0.345, 8.732], [6.119, 6.156, 9.547], [8.544, 0.165, 12.732], [3.12, 3.758, 9.831], [0.971, 0.713, 7.969], [4.201, 2.12, 5.974], [4.209, 0.537, 5.611], [8.827, 8.846, 6.065], [0.814, 3.782, 11.053], [8.652, 10.469, 9.336], [0.707, 1.694, 6.686], [6.186, 9.282, 6.044], [2.077, 8.446, 6.807], [9.853, 7.606, 6.374], [4.667, 9.713, 6.432], [7.914, 10.204, 14.185], [0.442, 4.638, 16.049], [9.413, 5.357, 12.015], [6.503, 4.698, 8.942], [0.854, 7.152, 9.004], [5.185, 10.009, 15.276], [7.365, 2.613, 7.679], [2.649, 6.014, 11.097], [4.688, 10.034, 8.021], [3.557, 8.554, 10.25], [2.263, 8.082, 12.64], [0.994, 7.962, 10.41], [4.626, 6.701, 17.992], [10.065, 7.369, 8.001], [2.804, 2.816, 5.4], [7.881, 3.848, 8.596], [6.091, 9.129, 10.237], [9.702, 3.96, 11.208], [1.689, 9.894, 7.411], [1.978, 3.761, 7.677], [5.494, 8.704, 16.255], [7.541, 6.966, 9.635], [3.549, 8.567, 6.131], [7.71, 10.076, 8.068], [0.927, 3.365, 15.163], [1.74, 7.759, 16.665], [2.926, 2.761, 8.546], [8.186, 3.61, 5.382], [1.425, 3.113, 6.292], [5.182, 7.238, 8.669], [7.976, 1.496, 11.926], [8.972, 2.806, 12.157], [7.42, 8.25, 10.603], [8.734, 8.871, 14.569], [5.499, 6.068, 11.036], [2.492, 7.655, 11.106], [9.304, 6.249, 5.638], [7.235, 2.443, 6.056], [7.643, 9.903, 6.457], [7.726, 0.898, 5.766], [8.849, 3.694, 9.858], [0.401, 1.954, 15.904], [0.268, 4.088, 5.722], [0.856, 7.983, 5.823], [8.406, 4.86, 23.566], [9.553, 8.409, 19.973], [1.862, 3.107, 23.19], [6.615, 1.91, 12.648], [8.404, 1.36, 23.561], [0.391, 10.108, 21.804], [9.777, 8.357, 22.091], [4.39, 4.792, 19.822], [6.854, 4.692, 13.48], [0.389, 3.109, 21.802], [5.701, 8.596, 18.39], [6.75, 0.004, 18.862], [1.82, 6.454, 17.709], [3.114, 10.115, 21.606], [4.256, 8.366, 19.916], [1.863, 10.108, 23.192], [1.863, 6.606, 23.185], [7.114, 6.607, 23.193], [6.822, 7.85, 19.783], [2.991, 3.135, 19.515], [4.529, 8.36, 22.088], [2.657, 9.76, 19.354], [3.157, 8.36, 23.558], [5.399, 1.324, 18.192], [8.409, 6.771, 19.505], [8.103, 8.644, 17.696], [7.11, 3.107, 23.19], [9.604, 0.537, 17.609], [8.385, 3.25, 19.504], [8.799, 7.456, 16.279], [0.714, 1.359, 23.618], [7.188, 5.045, 19.395], [3.157, 4.857, 23.556], [9.777, 1.358, 22.09], [8.879, 4.474, 13.963], [5.966, 8.362, 23.618], [5.639, 3.107, 21.8], [7.961, 0.931, 15.221], [4.409, 1.626, 19.943], [9.644, 4.875, 19.932], [0.436, 4.912, 18.106], [3.116, 6.609, 21.602], [5.315, 1.006, 16.013], [5.641, 6.61, 21.804], [4.524, 1.357, 22.09], [0.716, 4.861, 23.616], [9.24, 1.415, 20.005], [8.365, 10.108, 21.607], [7.112, 10.108, 23.19], [9.775, 4.858, 22.091], [8.407, 8.358, 23.564], [5.705, 4.875, 18.123], [0.716, 8.355, 23.616], [2.967, 6.624, 19.499], [8.672, 10.077, 19.221], [6.326, 9.916, 14.102], [1.821, 4.867, 19.699], [9.754, 3.118, 17.988], [8.151, 3.377, 15.495], [8.364, 6.608, 21.608], [0.391, 6.607, 21.796], [5.965, 4.858, 23.615], [4.349, 3.132, 17.854], [6.843, 6.319, 16.718], [4.528, 4.858, 22.086], [5.963, 1.357, 23.616], [3.11, 3.104, 21.603], [3.156, 1.36, 23.566], [6.88, 2.812, 18.193], [8.361, 3.112, 21.606], [1.753, 8.121, 19.893], [5.643, 10.109, 21.797], [6.264, 2.69, 14.594], [4.832, 4.775, 16.035], [6.171, 6.223, 12.715], [0.62, 1.677, 17.844], [0.293, 7.822, 15.956], [5.024, 7.007, 13.97], [1.908, 3.365, 17.7], [1.808, 1.227, 19.16], [5.151, 6.735, 15.897], [9.579, 7.615, 12.901], [9.432, 6.255, 17.772], [2.042, 9.103, 17.5], [9.035, 1.91, 16.336], [3.45, 8.116, 14.021], [3.297, 3.822, 16.438], [2.54, 3.244, 14.94], [4.305, 10.14, 18.168], [3.793, 9.824, 14.505], [2.958, 7.318, 15.608], [8.996, 6.351, 14.473]]}, "structure_after_r2SCAN": {"cell_angstrom": [10.5, 10.5, 29.0], "elements": "O O O Si O O Si Si O O O O O O Si O O Si Si O O O Si O O Si Si Si Si O O O Si Si O O O O O O O O O Si O Si O O O O O O Si Si Si O Si O Si O Si O O Si O Si Si O O O O O O O Hf O O O Hf O O O Hf O O O O Hf Hf Hf O Hf Hf Hf O Hf Hf O Hf O Hf Hf O O O Hf Hf O O O O O Hf O O O Hf O O O Hf Hf O Hf O Hf Hf O O O O O O O O O Hf O O O O O O O Sm O Ga Ga O O O O Ga Sm O O Ga Ga Ga O O O O O", "tags": "00101011101100111000011000001111010101111000110011001100011111110000110021212221121112122211212111211121221221111212221222212111111222112222121211111111111111111111", "positions_angstrom": [[1.993, 1.491, 8.976], [4.124, 2.274, 7.579], [0.531, 3.742, 13.626], [9.264, 4.665, 6.055], [8.8, 9.179, 10.292], [5.684, 2.677, 5.548], [4.879, 8.777, 9.209], [1.993, 4.771, 10.279], [8.082, 1.174, 10.275], [8.797, 4.752, 7.61], [7.648, 7.741, 12.098], [0.934, 5.579, 9.321], [2.145, 7.383, 8.039], [10.11, 0.345, 8.732], [6.156, 6.177, 9.536], [8.781, 0.302, 12.629], [3.217, 3.789, 9.776], [0.971, 0.713, 7.969], [4.201, 2.12, 5.974], [4.209, 0.537, 5.611], [8.827, 8.846, 6.065], [0.923, 3.727, 10.915], [8.654, 10.501, 9.322], [0.707, 1.694, 6.686], [6.186, 9.282, 6.044], [2.077, 8.446, 6.807], [9.853, 7.606, 6.374], [4.667, 9.713, 6.432], [8.206, 10.358, 14.106], [0.93, 4.831, 15.883], [9.634, 5.437, 11.847], [6.519, 4.714, 8.932], [0.854, 7.152, 9.004], [5.481, 10.151, 15.138], [7.365, 2.613, 7.679], [2.722, 6.034, 11.04], [4.688, 10.034, 8.021], [3.585, 8.589, 10.207], [2.404, 8.114, 12.616], [1.028, 7.948, 10.429], [5.043, 6.848, 17.813], [10.065, 7.369, 8.001], [2.804, 2.816, 5.4], [7.881, 3.848, 8.596], [6.132, 9.139, 10.21], [9.831, 4.003, 11.106], [1.689, 9.894, 7.411], [1.978, 3.761, 7.677], [5.852, 8.859, 16.105], [7.577, 6.998, 9.576], [3.549, 8.567, 6.131], [7.71, 10.076, 8.068], [1.356, 3.549, 14.976], [2.102, 8.027, 16.608], [2.926, 2.761, 8.546], [8.186, 3.61, 5.382], [1.425, 3.113, 6.292], [5.202, 7.244, 8.657], [8.13, 1.612, 11.866], [9.184, 2.869, 12.114], [7.472, 8.27, 10.564], [9.042, 9.026, 14.446], [5.597, 6.11, 11.043], [2.572, 7.666, 11.083], [9.304, 6.249, 5.638], [7.235, 2.443, 6.056], [7.643, 9.903, 6.457], [7.726, 0.898, 5.766], [8.885, 3.695, 9.824], [0.833, 2.142, 15.727], [0.268, 4.088, 5.722], [0.856, 7.983, 5.823], [8.972, 5.036, 23.397], [10.075, 8.584, 19.783], [2.427, 3.283, 23.021], [6.78, 2.063, 12.557], [8.969, 1.536, 23.392], [0.956, 10.284, 21.636], [10.342, 8.533, 21.922], [4.924, 4.956, 19.659], [7.226, 4.892, 13.418], [0.954, 3.285, 21.634], [6.22, 8.768, 18.234], [7.239, 0.182, 18.7], [2.174, 6.734, 17.653], [3.679, 10.291, 21.438], [4.787, 8.524, 19.755], [2.428, 10.284, 23.023], [2.428, 6.782, 23.017], [7.679, 6.784, 23.025], [7.333, 8.039, 19.656], [3.489, 3.316, 19.357], [5.094, 8.536, 21.919], [3.182, 9.976, 19.248], [3.722, 8.536, 23.389], [5.872, 1.48, 18.034], [8.908, 6.95, 19.355], [8.508, 8.8, 17.553], [7.675, 3.283, 23.022], [10.068, 0.696, 17.442], [8.892, 3.426, 19.338], [9.212, 7.618, 16.139], [1.279, 1.535, 23.449], [7.701, 5.216, 19.21], [3.722, 5.033, 23.387], [10.342, 1.534, 21.922], [9.268, 4.663, 13.868], [6.531, 8.538, 23.449], [6.204, 3.283, 21.631], [8.308, 1.074, 15.148], [4.911, 1.788, 19.78], [10.166, 5.038, 19.761], [0.917, 5.097, 17.944], [3.681, 6.786, 21.433], [5.622, 1.127, 15.889], [6.207, 6.786, 21.635], [5.089, 1.533, 21.922], [1.281, 5.037, 23.447], [9.756, 1.584, 19.834], [8.93, 10.284, 21.438], [7.677, 10.284, 23.021], [10.34, 5.034, 21.922], [8.972, 8.534, 23.395], [6.203, 5.028, 17.965], [1.281, 8.531, 23.448], [3.453, 6.818, 19.356], [9.156, 10.249, 19.081], [6.629, 10.076, 13.975], [2.34, 5.036, 19.532], [10.237, 3.282, 17.821], [8.586, 3.536, 15.368], [8.929, 6.784, 21.439], [0.956, 6.783, 21.627], [6.53, 5.034, 23.446], [4.826, 3.289, 17.678], [7.234, 6.49, 16.563], [5.093, 5.034, 21.917], [6.528, 1.533, 23.448], [3.675, 3.28, 21.434], [3.721, 1.536, 23.397], [7.357, 2.98, 18.035], [8.926, 3.288, 21.437], [2.296, 8.343, 19.805], [6.208, 10.285, 21.629], [6.533, 2.936, 14.553], [5.249, 4.915, 15.852], [6.398, 6.33, 12.674], [1.088, 1.831, 17.673], [0.659, 8.109, 15.899], [5.254, 7.132, 13.885], [2.381, 3.536, 17.541], [2.295, 1.437, 19.01], [5.473, 6.898, 15.812], [9.905, 7.853, 12.666], [9.859, 6.388, 17.593], [2.461, 9.374, 17.407], [9.476, 2.058, 16.177], [3.698, 8.247, 13.933], [3.73, 3.946, 16.273], [2.968, 3.412, 14.75], [4.805, 10.289, 18.039], [4.094, 9.957, 14.352], [3.278, 7.513, 15.549], [9.479, 6.532, 14.332]]}, "notes_on_the_results": {"known_limit": "Where our DFT code holds a lanthanide's 4f shell in the core, it uses pslibrary's PAW files with an added f projector. That projector was set by agreement with VASP, so a repeat in VASP isn't wholly independent. "}, "run_times": ["melt and quench of 2 cells with the learned potential PET-MAD, 64 runs (164 atoms): 2,119 to 5,181 s each on 4 vCPUs (AMD EPYC, Intel Xeon).", "r²SCAN relaxation in our DFT code, 128 runs (164 atoms): 123 to 855 s each on 16 vCPUs (AMD EPYC, Intel Xeon).", "HSE06 single point in our DFT code, 4 runs (164 atoms): 440 to 937 s each on 16 vCPUs (AMD EPYC, Intel Xeon)."]}